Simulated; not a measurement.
{"formula": "BiCoS2", "space_group": "R-3m", "property": "orbital make-up of the electronic states", "method": {"name": "r²SCAN, with Löwdin's projections of the states", "program": "our DFT code", "known_error": "In our tests on 61 crystals, our DFT code and VASP agreed within 0.05 eV on a centre and 1 point on a share nine times in ten, but another choice of orbitals often changes a share by 10 to 60% of itself, and typically moves a centre by 0.1 eV, or by 0.3 for an early metal's d and 0.7 for a metal's p."}, "notes": ["Our DFT code projects the states on free atoms' orbitals, made orthogonal by Löwdin's method, and our own script averages over energy, so counts and shares are approximate.", "A shell's centre is the mean energy of the middle 80% of its filled states, over all its element's atoms, and its marks are the means around their 10% and 90% points. Its count includes its share of the bonds, so a formally empty shell has one too.", "Energies are from the Fermi level, and states are counted down to −12 eV, or −17 for Bi 6s, Bi 6p and S 3p. A shell may have gaps between its marks, so its centre is a mean and needn't be a level. Weight in a distant band can pull a mark far out, and the centre too.", "Densities of states are of both spins, and are converged to about 5%, except beside narrow peaks and in dips. Those at the Fermi level are averaged over about 0.1 eV, so beside a steep edge they take in its tail.", "The rest of the states lies in shells that aren't named, such as most elements' outer s, or in no orbital, as between the atoms. Most metals' empty p shells aren't projected on, so their neighbours' counts and shares take in part of that weight.", "These states are calculated without spin–orbit coupling, which would split Bi 6p."], "values": {"filled_shells": {"Bi 6s": {"electrons_per_atom": 1.9, "centre_eV": -11.01, "lower_mark_eV": -13.4, "upper_mark_eV": -5.7}, "Bi 6p": {"electrons_per_atom": 2.8, "centre_eV": -3.37, "lower_mark_eV": null, "upper_mark_eV": -0.8}, "Co 3d": {"electrons_per_atom": 7.6, "centre_eV": -2.23, "lower_mark_eV": -4.7, "upper_mark_eV": -1.1}, "S 3p": {"electrons_per_atom": 4.5, "centre_eV": -4.11, "lower_mark_eV": -6.4, "upper_mark_eV": -1.3}}, "states_at_the_fermi_level_per_eV_per_atom": 0.14, "mean_states_per_eV_per_atom_in_ranges_from_the_fermi_level": {"−1.5 to 0 eV": 0.69, "−0.3 to 0 eV": 0.14, "0 to 0.3 eV": 0.15, "0 to 1.5 eV": 0.55}, "shares_at_the_fermi_level_percent": {"Bi 6p": 66, "Co 3d": 12, "S 3p": 12, "Bi 6s": 6, "the rest": 4}, "states_at_the_fermi_level_per_eV_per_atom_of_its_element": {"Bi 6s": 0.034, "Bi 6p": 0.35, "Co 3d": 0.066, "S 3p": 0.031}}, "structure": {"cell": {"a": 3.402, "c": 23.742}, "sites": [["Bi", "3a", 0, 0, 0], ["Co", "3b", 0, 0, 0.5], ["S", "6c", 0, 0, 0.1191]], "relaxed_in": "r²SCAN", "starting_structure": "a calculated one from the Alexandria database"}, "ground_state": {"method": "r²SCAN", "program": "our DFT code", "energy_above_hull_meV_per_atom": 39, "magnetic_order": "none"}, "notes_on_the_results": {"notes": ["Part of Bi 6p lies far down, among the s bands, which pull its lower mark down to −9.2 eV, so that isn't given as a value.", "Within 1.5 eV of the Fermi level the density of states, per eV and atom and averaged over about 0.1 eV, is highest (1.67) at the lower end of that range. Within 1.5 eV of the Fermi level it is lowest (0.14) at the Fermi level."]}, "run_times": {"this_property": ["Our DFT code, r²SCAN single point with density of states (4 atoms, 12×12×12 k-mesh, 22×22×22 k-mesh for the density of states): 11 s on 16 vCPUs (AMD EPYC)."]}}